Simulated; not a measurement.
{"formula": "TiPt5Al", "space_group": "P4/mmm", "property": "relaxed structure and formation energy", "method": {"name": "r²SCAN", "program": "our DFT code", "known_error": "On alloys and other crystals with few anions or none in our tests, it missed measured formation enthalpies by 0.05 eV per atom and volumes by 1.5% on average. Its competing phases and elements may have used any of our builds. Put on one zero, their energies agreed within 0.13 meV per atom in nine of ten, but about one magnetic run in fifty ended in another state."}, "notes": ["A learned potential took the relaxation's first steps, and DFT finished it. No distortion of lower symmetry was looked for, except any that an order of spins or orbitals brings, so the crystal may be unstable against one.", "The values with spin–orbit coupling rest on a further run, with no atom moved. All the others leave it out. In our tests on six compounds, our DFT code and VASP differed by 0.01 eV per atom on average in the coupling's effect on the formation energy.", "The hull is built from a list of measured and predicted phases of these elements, in the same method. Most of those were relaxed by a learned potential and then loosely by DFT, which in a few left the potential's cell as it was.", "In our tests the cohesive energies of 22 transition metals missed by 0.4 eV per atom on average, and a compound carries its elements' errors in proportion.", "The states at the Fermi level are averaged over about 0.1 eV.", "A label such as Pt1 counts that element's sites, in the structure's order.", "The formation energy is relative to ω-Ti (lower in r²SCAN than its usual form), fcc Pt and fcc Al.", "Our list of phases has no other structure of this formula, so none was compared."], "values": {"formation_energy_eV_per_atom": -0.895, "energy_above_hull_meV_per_atom": 20, "cohesive_energy_eV_per_atom": 6.13, "band_gap_eV": 0.0, "states_at_fermi_level_per_eV_per_atom": 0.33, "unenhanced_sommerfeld_coefficient_mJ_per_K2_per_mol_of_atoms": 0.78, "density_g_per_cm3": 16.02, "volume_Å3_per_atom": 15.55, "magnetic_order": "none", "formation_energy_with_spin_orbit_eV_per_atom": -0.86, "band_gap_with_spin_orbit_eV": 0.0, "states_at_fermi_level_with_spin_orbit_per_eV_per_atom": 0.36, "dimensions_of_bonding": 3, "is_polar": false, "nearest_neighbours_Å": {"Pt–Al": 2.52, "Pt–Pt": 2.77, "Ti–Pt": 2.77}, "neighbours": {"Ti": "12 Pt (8 at 2.77 and 4 at 2.78 Å) [cuboctahedron]", "Pt1": "8 Pt at 2.77 Å and 4 Ti at 2.78 Å [cuboctahedron]", "Pt2": "2 Al at 2.52 Å, 2 Ti at 2.77 Å and 7 Pt (2 at 2.77, 4 at 2.78 and 1 at 3.14 Å)", "Al": "8 Pt at 2.52 Å [cube]"}, "shortest_distances_of_other_pairs_Å": {"Ti–Ti": 3.94, "Al–Al": 3.94}, "lowest_mixture_of_other_formulas": [{"formula": "TiPt3", "space_group": "P-3m1", "share_of_atoms": 0.571, "formation_energy_eV_per_atom": -0.921, "structure_is_from": "the Materials Project"}, {"formula": "Pt2Al", "space_group": "Pmma", "share_of_atoms": 0.429, "formation_energy_eV_per_atom": -0.906, "structure_is_from": "the Materials Project"}], "energy_above_that_mixture_meV_per_atom": 20}, "structure": {"cell": {"a": 3.938, "c": 7.023}, "sites": [["Ti", "1a", 0, 0, 0], ["Pt", "1c", 0.5, 0.5, 0], ["Pt", "4i", 0, 0.5, 0.2767], ["Al", "1d", 0.5, 0.5, 0.5]], "relaxed_in": "r²SCAN", "before_relaxation": {"source": "a calculated one from the Alexandria database", "space_group": "P4/mmm", "cell": {"a": 3.964, "c": 7.083}, "sites": [["Ti", "1a", 0, 0, 0], ["Pt", "1c", 0.5, 0.5, 0], ["Pt", "4i", 0, 0.5, 0.2759], ["Al", "1d", 0.5, 0.5, 0.5]]}}, "notes_on_the_results": {"notes": ["No lower state came from starting with parallel or opposed spins."]}, "run_times": {"relaxation_and_ground_state": ["The learned potential PET-MAD, first guess at the structure, which DFT may not use (7 atoms): 9 s on 4 vCPUs (Intel Xeon).", "Our DFT code, r²SCAN single point, 12 runs: from 5 s (7 atoms, 294 k-points, spin-polarised, light settings) to 18 s (14 atoms, 150 k-points, spin-polarised, light settings) on 4 vCPUs (AMD EPYC), summing to 2.0 min.", "Our DFT code, r²SCAN single point (14 atoms, 192 k-points, spin-polarised, light settings): 12 s on 16 vCPUs (AMD EPYC).", "Our DFT code, r²SCAN relaxation (7 atoms, 384 k-points, 4 steps): 8 s on 4 vCPUs (AMD EPYC).", "Our DFT code, r²SCAN single point with band energies (7 atoms, 392 k-points, bands at 205 k-points): 14 s on 4 vCPUs (AMD EPYC).", "Our DFT code, r²SCAN single point with density of states (7 atoms, 216 k-points, 1,728-point k-mesh for the density of states): 17 s on 4 vCPUs (AMD EPYC).", "Our DFT code, r²SCAN+SOC single point with density of states (7 atoms, 216 k-points, 1,728-point k-mesh for the density of states): 16 s on 16 vCPUs (AMD EPYC).", "Together these used 19 vCPU-minutes."]}}